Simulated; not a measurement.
{"formula": "AgBi2VO6", "space_group": "R3", "property": "band gap under pressure", "method": {"name": "r²SCAN, from cells of slightly less and more volume with the shape and atoms relaxed, at 0 K", "program": "dft", "known_error": "In our tests of r²SCAN on nine mostly stiff crystals without moments, the gap's dE/d ln V was on average 1.0 eV from the measured one and its dE/dP 7 meV per GPa, though a soft crystal's error per GPa can be many times that."}, "notes": ["The slopes leave out spin–orbit coupling, which can change them.", "The remaining notes are on the crystal's structure and ground state.", "r²SCAN puts Cu's and Ag's filled d levels too high, so such a compound's gap is typically 0.8 to 1.5 eV too narrow, and can close.", "With spin–orbit coupling a gap in r²SCAN is usually too narrow, so it needn't be nearer the real one than the gap without."], "caution": "Some of these results are doubtful; see the notes after them.", "structure": {"cell": {"a": 5.808, "c": 14.346}, "sites": [["Ag", "3a", 0, 0, 0], ["Bi", "3a", 0, 0, 0.2533], ["Bi", "3a", 0, 0, 0.75], ["V", "3a", 0, 0, 0.4692], ["O", "9b", 0.0064, 0.7453, 0.3638], ["O", "9b", 0.0592, 0.2946, 0.5225]], "relaxed_in": "r²SCAN", "starting_structure": "a calculated one from the Alexandria database"}, "values": {"gap_slope_with_pressure_meV_per_GPa": null, "gap_slope_with_log_volume_eV": null, "least_direct_gap_slope_with_log_volume_eV": 1.62, "hydrostatic_bulk_modulus_GPa": 46.0}, "ground_state": {"method": "r²SCAN", "program": "dft", "energy_above_hull_meV_per_atom": 89, "band_gap_eV": 1.74, "band_gap_with_spin_orbit_eV": 1.55, "magnetic_order": "none"}, "notes_on_the_results": {"notes": ["With 2% less and more volume (steps of 0.02 in ln V), and the shape and atoms relaxed, the pressure changes by +1.00 and −0.83 GPa, which is a bulk modulus of 46.0 GPa. Each 1% of volume changes a by 0.08% and c by 0.85%.", "The r²SCAN gap changes by −24 meV when squeezed and by +33 meV when stretched. Those make no single slope. The squeezed side alone gives a dE/d ln V of 1.21 eV and the stretched side 1.67, and neither counts as a result.", "The least direct gap changes by −29 meV when squeezed and by +36 meV when stretched, so its dE/d ln V is 1.62 eV and its dE/dP is −35.2 meV per GPa.", "In this method a strain lowers the structure's energy, so it is mechanically unstable, and these results are for it with its symmetry kept.", "The remaining notes are on the crystal's structure and ground state.", "By learned potentials' estimate, a mixture with Bi₃VO₇ (from OQMD, space group P-1), which is large and not calculated here, lies about 6 meV per atom below the lowest calculated mixture of competing phases. That is too little for an estimate to count, so the energy above the hull may be too low. The estimate rests on a structure that a learned potential relaxed, and DFT didn't."]}, "run_times": {"this_property": ["r²SCAN relaxation in a fixed cell, 5 runs (10 atoms, 7×7×7 k-mesh): from 15 s (4 steps) to 24 s (6 steps) on 16 vCPUs (AMD EPYC), summing to 98 s.", "r²SCAN single point with band energies, 3 runs (10 atoms, 4×4×4 k-mesh, bands at 48 k-points): 14 to 15 s each on 4 vCPUs (AMD EPYC), summing to 44 s.", "Together these used 29 vCPU-minutes."]}}